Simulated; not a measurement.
{"formula": "Tl2PaSb2Se6", "space_group": "C2/m", "property": "electric field gradients and quadrupole couplings", "method": {"name": "r²SCAN+rVV10", "program": "dft", "known_error": "In our tests on 74 crystals, none a known magnet or with a U, 83 quadrupole couplings lay typically 10% from the measured ones, but small ones can be far off, and in four salts with nearly degenerate d orbitals Fe's Mössbauer splittings were mostly 1.6 to 3 times too large."}, "notes": ["The gradients are for atoms at rest. Vzz is the tensor's principal value of largest size. A coupling is the size of eQVzz/h, for the isotope's tabulated quadrupole moment Q (Stone, IAEA, INDC(NDS)-0833, 2021). A site's number counts its element's sites in the structure's order.", "Spin–orbit coupling is left out, which can move the gradients at and beside Tl, Pa and Sb. In our tests it moved some heavy elements' by next to nothing, and Bi's in Bi₂Se₃ by over half.", "We haven't compared a gradient at Tl with measurement, so the known error doesn't cover it.", "The gradients are those of the magnetic state, whose order, uneven filling of the orbitals or slight distortion can give a site a gradient or an asymmetry that the structure's symmetry forbids. Where it makes a site's atoms differ, the largest is given. An NQR line leaves out the hyperfine field of that order, which would split it.", "The remaining notes are on the crystal's structure and ground state.", "Few compounds of Pa have been made, so a missing competing phase is likelier than usual.", "A partly filled 5f shell has several states in r²SCAN, and a calculation can end in one that is up to 0.1 eV per atom above the lowest, with another gap and another ranking of the magnetic orders.", "r²SCAN puts the filled 5f levels of protactinium too high and the empty ones too low, so the real gap may be much wider than r²SCAN's.", "The ground state's band edges weren't searched for again with spin–orbit coupling, so its gap with that may be too wide. The ground state's two gaps alone don't show whether spin–orbit coupling has inverted the bands.", "With spin–orbit coupling a gap in r²SCAN+rVV10 is usually too narrow, unless the bands are inverted, so it needn't be nearer the real one than the gap without.", "r²SCAN+rVV10 can choose the wrong magnetic order, or give one to a crystal that really has none."], "caution": "The crystal's structure or ground state is in some doubt; see the notes after the results.", "structure": {"cell": {"a": 7.169, "b": 12.55, "c": 7.958, "beta": 107.79}, "sites": [["Tl", "4g", 0, 0.1649, 0], ["Pa", "2c", 0, 0, 0.5], ["Sb", "4h", 0, 0.3317, 0.5], ["Se", "4i", 0.2634, 0, 0.2899], ["Se", "8j", 0.236, 0.166, 0.7084]], "relaxed_in": "r²SCAN+rVV10", "starting_structure": "a calculated one from the Alexandria database"}, "values": {"sites": {"Tl": {"Vzz_1e21_V_per_m2": -6.63, "asymmetry": 0.06}, "Pa": {"Vzz_1e21_V_per_m2": null}, "Sb": {"Vzz_1e21_V_per_m2": -2.75, "asymmetry": 0.03, "Vzz_axis": "at 54° to its shortest bond (to Se)", "isotope": "121Sb", "quadrupole_coupling_size_MHz": 36.1, "highest_NQR_line_MHz": 10.8}, "Se1": {"Vzz_1e21_V_per_m2": -19.0, "asymmetry": 0.06}, "Se2": {"Vzz_1e21_V_per_m2": -16.0, "asymmetry": 0.19}}}, "ground_state": {"method": "r²SCAN+rVV10", "program": "dft", "energy_above_hull_meV_per_atom": 45, "magnetic_order": "antiferromagnetic"}, "notes_on_the_results": {"notes": ["In 10²¹ V/m², Vzz comes out as +10.8 (asymmetry 0.04) at Pa. That isn't given as a value, since the f shell may be partly filled, and this calculation can't be relied on for which of its orbitals are filled.", "By Löwdin's projections, Sb's p orbital along the axis of Vzz holds 0.80 electrons, and the two across it 0.78 each on average. These counts move charge from anions to cations, so they compare only between sites with like neighbours, and to about 0.03 electron. In our tests an imbalance of under 0.2 electron followed the gradient poorly.", "The remaining notes are on the crystal's structure and ground state.", "The ground state's moments on protactinium are the spins alone, without the orbital moments that spin–orbit coupling brings. The real moments on protactinium, and their order, may be quite different, or they may vanish."]}, "run_times": {"this_property": ["r²SCAN+rVV10 single point with electric field gradients (22 atoms, 60 k-points, spin-polarised): 3.0 min on 16 vCPUs (Intel Xeon).", "r²SCAN+rVV10 single point (22 atoms, 60 k-points, spin-polarised): 6.8 min on 16 vCPUs (Intel Xeon).", "Together these used 2.6 vCPU-hours."]}}